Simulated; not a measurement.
{"formula": "CaCuAg", "space_group": "P2_1/c", "property": "Bader charges", "method": {"name": "r²SCAN, with Bader's analysis of the density", "program": "our DFT code", "known_error": "In our tests on over 100 crystals, our DFT code's and VASP's mean charges of an element differed by 0.01 e in the median, and by about 0.3 e at most, in perchlorates, where our DFT code's match a calculation with all the electrons."}, "notes": ["A Bader charge is not an oxidation state: in a salt it's usually smaller, and in an alloy it also counts how the atoms share the space.", "Our own script averages the atoms' charges, and gives any maximum of the density on a bond between two like atoms of a non-metal or metalloid to those atoms.", "Electrons between the atoms, as in an electride, count as an atom's unless the density has a maximum there."], "structure": {"cell": {"a": 6.065, "b": 5.554, "c": 7.901, "beta": 112.29}, "sites": [["Ca", "4e", 0.194, 0.1163, 0.3757], ["Cu", "4e", 0.1803, 0.6126, 0.5256], ["Ag", "4e", 0.4044, 0.5992, 0.2967]], "relaxed_in": "r²SCAN", "starting_structure": "a calculated one from the Alexandria database"}, "values": {"mean_charges_e": {"Ca": 1.37, "Cu": -0.63, "Ag": -0.74}, "mean_basin_volumes_Å3": {"Ca": 14.6, "Cu": 20.7, "Ag": 26.3}}, "ground_state": {"method": "r²SCAN", "program": "our DFT code", "energy_above_hull_meV_per_atom": 49, "magnetic_order": "none"}, "run_times": {"this_property": ["Our DFT code, r²SCAN single point with Bader charges (12 atoms, 350 k-points): 15 s on 16 vCPUs (AMD EPYC)."]}}